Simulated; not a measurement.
{"formula": "BaLaCuSe3", "space_group": "Pnma", "property": "orbital make-up of the electronic states", "method": {"name": "r²SCAN+rVV10, with Löwdin's projections of the states", "program": "our DFT code", "known_error": "In our tests on 61 crystals, our DFT code and VASP agreed within 0.05 eV on a centre and 1 point on a share nine times in ten, but another choice of orbitals often changes a share by 10 to 60% of itself, and typically moves a centre by 0.1 eV, or by 0.3 for an early metal's d and 0.7 for a metal's p."}, "notes": ["Our DFT code projects the states on free atoms' orbitals, made orthogonal by Löwdin's method, and our own script averages over energy, so counts and shares are approximate.", "A shell's centre is the mean energy of the middle 80% of its filled states, over all its element's atoms, and its marks are the means around their 10% and 90% points. Its count includes its share of the bonds, so a formally empty shell has one too.", "Energies are from the valence-band top, and states are counted down to −12 eV, or −17 for Ba 5p, La 5d and Se 4p. A shell may have gaps between its marks, so its centre is a mean and needn't be a level. Weight in a distant band can pull a mark far out, and the centre too.", "The shares of the highest filled and the lowest empty state are means over any states that are degenerate with them. Those within 0.3 eV can differ, since a flatter band nearby can outweigh that state.", "The rest of the states lies in shells that aren't named, such as most elements' outer s, or in no orbital, as between the atoms. Most metals' empty p shells aren't projected on, so their neighbours' counts and shares take in part of that weight.", "The empty d shell of Ba is projected on for the shares, and not for the counts.", "The d shells of Ba and La are wide enough to take in part of the neighbours' states, so their weight in the filled states can be too high.", "The f shell of La is empty in the free atom, so its count is mixed in from other states, and its weight in the filled states depends much on the projection.", "These states are calculated without spin–orbit coupling, which would split Ba 5p and Se 4p.", "The remaining notes are on the crystal's structure and ground state.", "r²SCAN+rVV10 puts Cu's and Ag's filled d levels too high, so such a compound's gap is typically 0.6 to 1.1 eV too narrow, and can close."], "values": {"filled_shells": {"Ba 5p": {"electrons_per_atom": 6.0, "centre_eV": -12.84, "lower_mark_eV": -13.4, "upper_mark_eV": -11.8}, "La 5d": {"electrons_per_atom": 1.9, "centre_eV": null, "lower_mark_eV": null, "upper_mark_eV": -0.9}, "La 4f": {"electrons_per_atom": 0.2, "centre_eV": -1.33, "lower_mark_eV": -3.3, "upper_mark_eV": -0.3}, "Cu 3d": {"electrons_per_atom": 9.8, "centre_eV": -1.56, "lower_mark_eV": -2.9, "upper_mark_eV": -0.5}, "Se 4p": {"electrons_per_atom": 5.0, "centre_eV": -2.32, "lower_mark_eV": -3.8, "upper_mark_eV": -0.6}}, "shares_within_0.3_eV_of_the_valence_band_top_percent": {"Se 4p": 49, "Cu 3d": 41, "La 4f": 3, "La 5d": 3, "Ba 5d": 2, "the rest": 2}, "shares_within_0.3_eV_of_the_conduction_band_bottom_percent": {"La 5d": 49, "Ba 5d": 35, "Se 4p": 6, "Cu 3d": 4, "La 4f": 2, "the rest": 5}, "shares_of_the_highest_filled_state_percent": {"Se 4p": 55, "Cu 3d": 37, "La 4f": 4, "Ba 5d": 1, "La 5d": 1, "the rest": 2}, "shares_of_the_lowest_empty_state_percent": {"La 5d": 48, "Ba 5d": 36, "Cu 3d": 6, "Se 4p": 5, "the rest": 5}}, "structure": {"cell": {"a": 11.218, "b": 4.275, "c": 13.792}, "sites": [["Ba", "4c", 0.2188, 0.25, 0.005], ["La", "4c", 0.4873, 0.25, 0.7655], ["Cu", "4c", 0.2623, 0.25, 0.2831], ["Se", "4c", 0.0965, 0.25, 0.399], ["Se", "4c", 0.2435, 0.25, 0.6821], ["Se", "4c", 0.4467, 0.25, 0.3795]], "relaxed_in": "r²SCAN+rVV10", "starting_structure": "a calculated one from the Materials Project"}, "ground_state": {"method": "r²SCAN+rVV10", "program": "our DFT code", "energy_above_hull_meV_per_atom": 0, "magnetic_order": "none"}, "notes_on_the_results": {"notes": ["Part of La 5d lies far down, among the s bands, which pull its lower mark down to −11.4 eV, and can pull its centre too, which comes out at −3.29 eV, so neither is given as a value.", "The highest energy at which Ba 5p holds most of the states is −12.58 eV, with no empty range between that and the next filled states.", "The remaining notes are on the crystal's structure and ground state.", "An estimate puts this formula's other structure higher. It rests on a stored DFT result in our DFT code's r²SCAN, shifted by a fit to the scale of our DFT code's r²SCAN+rVV10. Only the shift depends on a structure that a learned potential relaxed."]}, "run_times": {"this_property": ["Our DFT code, r²SCAN+rVV10 single point with density of states, 2 runs (24 atoms, 54 k-points, 260-point k-mesh for the density of states): 79 to 89 s each on 16 vCPUs (AMD EPYC).", "Of these, the runs added for the analysis of the shells (methods run: r²SCAN+rVV10) used 24 vCPU-minutes.", "Of these, the runs added for the analysis of the band edges (methods run: r²SCAN+rVV10) used 21 vCPU-minutes.", "A calculation may also rest on runs that weren't added for it."]}}